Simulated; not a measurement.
{"material": "amorphous SiO₂/largely crystalline HfO₂ with an oxide layer of 50% Ba and 50% Te", "family": "dipole layers between amorphous silica and largely crystalline hafnia", "design": {"dopant": "Te", "codopant": "Ba", "share": 50}, "added_cations_1e14_per_cm2": {"Ba": 3.63, "Te": 3.63}, "method": "Learned potentials made this structure. NEP89 quenched the two films, and PET-MAD relaxed them, and then, with every mass set to 25 u, melted the middle of the stack at 5000 K, held it at 3200 K for 4.5 ps, cooled it to 1400 K in 9 ps and then to 100 K, and relaxed it. r²SCAN at 500 eV (PAW, Γ point, dipole correction) then relaxed it for up to 12 steps, towards 0.12 eV/Å. Atoms tagged 0 stayed where the potentials put them, and those tagged 2 moved as one body. The undoped stacks' and crystalline oxides' values were calculated beforehand in the DFT code, with the same PAW files. A threshold shift is the vacuum step of a blank, which is the same stack with a layer of HfO₂, less this stack's.", "check_against_measurements": "This method missed its check: for six elements, differences between mean shifts were 0.32 V off, where 0.25 was allowed and predicting no change gives 0.44. That supports a large change's direction, and not its size. The other quantities are unchecked. No measured shift was compared for Ba. No measured shift was compared for Te.", "limits": "There is no silicon channel, gate metal or fixed charge, and the layer was put at the interface by hand. The potentials have no explicit long-range electrostatics. PET-MAD's energies favour large dipoles more than r²SCAN's do, so it probably exaggerates differences between layers. The slab's free faces can set its gap. The melt's height is fixed by an assumed volume for each oxide, which the added thickness mostly repeats.", "note": "This is one small glass. Its step scatters from glass to glass by 0.6 to 1.2 V, depending on the layer, so only the mean of many is a prediction. A state's shares are as the DFT code divides it among the atoms, and another division would give other shares.", "zero_of_the_shifts": "The blank only adds HfO₂ to HfO₂, which should shift nothing, yet its vacuum step lies 0.26 ± 0.05 V from that of the stack with no layer, for an unknown cause. So the zero of these shifts is unsure by about that much, and those from the blank were mostly more negative than the measured ones.", "threshold_shift_of_all_cells_V": {"mean": -1.042, "standard_error": 0.08, "cells": 127, "mean_from_the_stack_with_no_layer": -0.766}, "r2SCAN": {"vacuum_step_hafnia_less_silica_eV": -1.697, "slab_gap_eV": 3.224, "highest_filled_state_shares": {"O": 0.8, "Si": 0.03, "Hf": 0.0, "Ba": 0.0, "Te": 0.16}, "lowest_empty_state_shares": {"O": 0.44, "Si": 0.01, "Hf": 0.11, "Ba": 0.01, "Te": 0.43}, "threshold_shift_V": -0.23, "largest_force_left_eV_per_angstrom": 0.071, "dopants": {"Ba": {"effective_coordination_number": 6.2, "oxygen_bond_angstrom": 2.717, "share_of_its_oxygens_on_Si": 0.52, "share_of_its_oxygens_on_Hf": 0.43}, "Te": {"effective_coordination_number": 3.39, "oxygen_bond_angstrom": 1.928, "share_of_its_oxygens_on_Si": 0.47, "share_of_its_oxygens_on_Hf": 0.33}}, "Si_O_Si_bridges": 42, "oxygens_on_one_Si": 12, "O_O_bonds": 0}, "structure_from_the_learned_potentials": {"cell_angstrom": [10.5, 10.5, 30.0], "elements": "O O O O Si O O Si Si Si O O Si O O O O Si Si O O O O O Si Si O Si O O O O O Si Si Si O Si Si Si Si O O O O O O Si O O O O O O O O O O Si Si Si O O Si O O Si O O O Si O O O O O Hf O O Hf O O O O Hf O O O O O O O Hf O Hf O Hf O O Hf O O Hf Hf Hf Hf O Hf Hf O O Hf O O Hf O O O O O O Hf Hf O Hf O O O O O Hf Hf Hf O O Hf O Hf O O Hf O O O Ba Te Te O Ba O O Te O Ba O O O Te O O O O Ba O", "tags": "10110100000110001001000101100101011111111000110110010101111011101001000121111222212212211111221112221112111221121212212121112112121222221221122211111111111111111111", "positions_angstrom": [[2.278, 7.175, 10.35], [8.428, 9.501, 7.474], [9.562, 10.317, 9.644], [4.441, 10.418, 15.188], [6.46, 1.243, 5.998], [6.964, 6.268, 11.664], [7.334, 5.438, 5.715], [0.918, 10.482, 6.512], [5.293, 10.36, 8.242], [8.407, 6.592, 6.173], [3.147, 2.494, 6.081], [9.466, 5.308, 12.621], [6.237, 2.24, 10.996], [2.041, 4.934, 6.051], [6.105, 4.55, 7.964], [6.341, 0.931, 7.59], [5.375, 10.253, 9.851], [0.314, 2.493, 8.324], [7.405, 8.448, 8.17], [1.477, 9.856, 10.238], [0.814, 1.424, 7.234], [8.409, 8.034, 5.342], [5.873, 8.886, 7.781], [5.243, 2.714, 9.785], [0.693, 5.272, 6.918], [6.28, 10.162, 11.319], [9.325, 4.406, 17.049], [3.574, 0.929, 6.126], [9.287, 2.164, 8.718], [4.818, 5.204, 10.196], [3.861, 0.274, 7.602], [8.664, 7.721, 13.134], [2.281, 0.068, 5.614], [0.309, 9.39, 9.219], [1.342, 9.953, 11.847], [0.454, 5.171, 12.02], [2.334, 8.815, 12.466], [0.919, 6.671, 9.624], [8.959, 1.254, 10.005], [8.079, 6.23, 12.885], [8.901, 9.314, 13.071], [7.872, 6.982, 7.665], [10.147, 10.115, 5.563], [5.003, 0.852, 5.328], [5.705, 8.76, 11.91], [10.361, 7.889, 9.594], [0.218, 3.897, 7.583], [5.28, 2.778, 16.54], [1.629, 1.064, 12.099], [9.927, 5.966, 6.148], [1.153, 6.205, 8.146], [4.126, 6.808, 12.203], [7.592, 0.254, 5.337], [7.779, 10.124, 12.229], [3.555, 4.084, 8.091], [7.384, 1.238, 10.265], [10.378, 9.615, 12.44], [6.516, 2.827, 15.535], [0.828, 2.261, 11.306], [6.264, 4.364, 6.333], [2.616, 7.268, 11.946], [3.89, 2.695, 15.573], [0.316, 5.418, 10.437], [4.898, 4.13, 9.005], [9.733, 1.875, 11.324], [6.743, 2.852, 5.883], [3.355, 4.049, 6.466], [1.197, 2.455, 9.724], [0.94, 9.397, 7.716], [4.732, 4.597, 5.777], [8.635, 9.6, 5.865], [7.36, 8.364, 9.799], [4.452, 9.584, 22.857], [0.521, 7.668, 20.346], [6.226, 8.056, 15.22], [5.792, 4.2, 20.521], [9.473, 4.098, 18.882], [7.221, 0.838, 24.617], [1.923, 9.582, 22.651], [0.681, 2.584, 24.239], [7.22, 7.84, 24.628], [8.309, 4.334, 20.971], [7.22, 4.333, 24.623], [4.777, 4.338, 24.665], [4.36, 7.857, 19.215], [4.777, 7.832, 24.668], [4.456, 2.586, 22.852], [8.318, 7.869, 20.988], [2.967, 9.452, 19.09], [8.501, 6.152, 19.045], [3.03, 4.365, 21.037], [0.215, 9.626, 18.8], [5.926, 2.585, 24.246], [9.699, 9.584, 22.86], [4.298, 4.52, 19.209], [2.691, 0.706, 17.325], [7.019, 2.59, 20.618], [4.779, 0.837, 24.668], [7.172, 6.093, 22.668], [5.924, 9.584, 24.249], [9.022, 9.868, 14.654], [3.053, 7.831, 21.025], [9.575, 0.844, 19.28], [0.675, 6.085, 24.242], [1.714, 2.602, 20.442], [1.627, 9.55, 20.506], [8.304, 0.843, 21.022], [3.338, 7.834, 23.137], [5.92, 6.085, 24.249], [5.144, 4.095, 17.458], [0.515, 0.792, 20.744], [8.585, 7.836, 23.15], [4.567, 5.83, 15.229], [7.17, 9.586, 22.664], [7.017, 6.104, 20.529], [4.454, 6.086, 22.849], [10.033, 4.338, 24.67], [5.467, 9.606, 18.925], [1.974, 7.838, 24.615], [5.719, 1.05, 20.453], [9.701, 6.088, 22.856], [1.802, 6.086, 20.604], [6.762, 9.695, 20.554], [3.004, 0.812, 20.902], [3.34, 4.336, 23.134], [5.306, 1.529, 17.576], [3.267, 2.695, 19.134], [1.927, 2.587, 22.651], [5.656, 6.184, 19.005], [1.974, 4.331, 24.608], [4.08, 0.706, 19.023], [3.342, 0.835, 23.134], [8.588, 4.337, 23.148], [10.034, 0.836, 24.668], [9.703, 2.588, 22.856], [0.679, 9.582, 24.241], [0.602, 4.566, 20.144], [8.591, 0.836, 23.146], [1.974, 0.832, 24.605], [5.809, 7.89, 20.771], [9.363, 8.014, 19.224], [1.924, 6.091, 22.655], [10.032, 7.833, 24.672], [7.176, 2.59, 22.662], [8.474, 2.989, 14.05], [10.201, 9.612, 16.318], [2.982, 0.981, 15.518], [0.99, 3.622, 12.203], [4.887, 4.431, 13.21], [4.34, 7.868, 17.18], [1.549, 6.205, 12.653], [4.394, 7.685, 15.286], [3.031, 6.112, 19.019], [7.094, 5.814, 16.573], [9.352, 0.608, 17.023], [8.176, 2.473, 18.979], [0.291, 2.448, 18.914], [5.645, 7.235, 10.675], [8.142, 9.66, 19.085], [9.195, 8.182, 17.025], [5.604, 1.042, 11.939], [7.418, 5.403, 14.06], [6.741, 10.161, 16.532], [6.883, 3.317, 11.946]]}, "structure_after_r2SCAN": {"cell_angstrom": [10.5, 10.5, 30.0], "elements": "O O O O Si O O Si Si Si O O Si O O O O Si Si O O O O O Si Si O Si O O O O O Si Si Si O Si Si Si Si O O O O O O Si O O O O O O O O O O Si Si Si O O Si O O Si O O O Si O O O O O Hf O O Hf O O O O Hf O O O O O O O Hf O Hf O Hf O O Hf O O Hf Hf Hf Hf O Hf Hf O O Hf O O Hf O O O O O O Hf Hf O Hf O O O O O Hf Hf Hf O O Hf O Hf O O Hf O O O Ba Te Te O Ba O O Te O Ba O O O Te O O O O Ba O", "tags": "10110100000110001001000101100101011111111000110110010101111011101001000121111222212212211111221112221112111221121212212121112112121222221221122211111111111111111111", "positions_angstrom": [[2.101, 7.224, 10.297], [8.428, 9.501, 7.474], [9.412, 10.329, 9.626], [3.411, 10.685, 14.88], [6.46, 1.243, 5.998], [6.836, 6.308, 11.563], [7.334, 5.438, 5.715], [0.918, 10.482, 6.512], [5.293, 10.36, 8.242], [8.407, 6.592, 6.173], [3.147, 2.494, 6.081], [9.269, 5.365, 12.652], [6.181, 2.3, 11.076], [2.041, 4.934, 6.051], [6.105, 4.55, 7.964], [6.341, 0.931, 7.59], [5.366, 10.272, 9.842], [0.314, 2.493, 8.324], [7.405, 8.448, 8.17], [1.308, 9.928, 10.221], [0.814, 1.424, 7.234], [8.409, 8.034, 5.342], [5.873, 8.886, 7.781], [5.136, 2.769, 9.887], [0.693, 5.272, 6.918], [6.104, 10.155, 11.336], [8.423, 4.703, 16.781], [3.574, 0.929, 6.126], [9.287, 2.164, 8.718], [4.812, 5.272, 10.143], [3.861, 0.274, 7.602], [8.5, 7.816, 13.044], [2.281, 0.068, 5.614], [0.18, 9.431, 9.174], [1.193, 10.028, 11.824], [0.247, 5.231, 12.003], [2.173, 8.866, 12.39], [0.755, 6.698, 9.58], [8.872, 1.3, 9.999], [7.891, 6.326, 12.821], [8.708, 9.41, 12.94], [7.872, 6.982, 7.665], [10.147, 10.115, 5.563], [5.003, 0.852, 5.328], [5.557, 8.756, 11.917], [10.212, 7.922, 9.497], [0.218, 3.897, 7.583], [4.42, 3.095, 16.275], [1.547, 1.128, 12.094], [9.927, 5.966, 6.148], [1.153, 6.205, 8.146], [3.937, 6.859, 12.109], [7.592, 0.254, 5.337], [7.678, 10.134, 11.935], [3.555, 4.084, 8.091], [7.317, 1.494, 10.207], [10.241, 9.722, 12.479], [5.733, 3.167, 15.37], [0.726, 2.322, 11.303], [6.264, 4.364, 6.333], [2.43, 7.322, 11.877], [3.117, 2.997, 15.209], [0.1, 5.486, 10.419], [4.898, 4.13, 9.005], [9.662, 1.884, 11.314], [6.743, 2.852, 5.883], [3.355, 4.049, 6.466], [1.17, 2.506, 9.74], [0.94, 9.397, 7.716], [4.732, 4.597, 5.777], [8.635, 9.6, 5.865], [7.286, 8.294, 9.784], [3.337, 9.948, 22.527], [-0.548, 8.022, 20.03], [5.298, 8.355, 15.186], [4.713, 4.562, 20.225], [8.433, 4.451, 18.638], [6.106, 1.202, 24.287], [0.808, 9.947, 22.321], [-0.434, 2.949, 23.909], [6.106, 8.204, 24.299], [7.223, 4.682, 20.649], [6.105, 4.697, 24.293], [3.662, 4.703, 24.336], [3.28, 8.206, 18.87], [3.662, 8.197, 24.338], [3.341, 2.951, 22.522], [7.213, 8.241, 20.662], [1.903, 9.819, 18.742], [7.451, 6.492, 18.757], [1.958, 4.721, 20.709], [-0.812, 9.989, 18.502], [4.811, 2.949, 23.916], [8.584, 9.948, 22.53], [3.246, 4.868, 18.89], [1.717, 1.131, 16.956], [5.93, 2.939, 20.289], [3.664, 1.201, 24.338], [6.057, 6.457, 22.338], [4.809, 9.948, 23.919], [8.533, 10.065, 14.457], [1.968, 8.197, 20.69], [8.509, 1.214, 18.975], [-0.44, 6.449, 23.912], [0.676, 2.942, 20.124], [0.584, 9.916, 20.184], [7.209, 1.21, 20.695], [2.223, 8.199, 22.807], [4.805, 6.45, 23.919], [4.22, 4.363, 17.242], [-0.568, 1.133, 20.439], [7.47, 8.201, 22.82], [3.835, 6.033, 15.011], [6.055, 9.95, 22.334], [5.926, 6.466, 20.207], [3.34, 6.451, 22.519], [8.918, 4.703, 24.34], [4.418, 9.919, 18.552], [0.859, 8.202, 24.285], [4.647, 1.395, 20.097], [8.586, 6.452, 22.526], [0.735, 6.444, 20.277], [5.69, 10.036, 20.197], [1.928, 1.164, 20.56], [2.226, 4.7, 22.804], [4.364, 1.799, 17.245], [2.232, 3.041, 18.815], [0.812, 2.952, 22.321], [4.589, 6.541, 18.684], [0.859, 4.696, 24.278], [3.048, 1.047, 18.643], [2.228, 1.199, 22.804], [7.474, 4.701, 22.819], [8.919, 1.2, 24.338], [8.588, 2.953, 22.526], [-0.436, 9.947, 23.911], [-0.469, 4.928, 19.864], [7.476, 1.2, 22.816], [0.859, 1.197, 24.275], [4.719, 8.248, 20.446], [8.306, 8.353, 18.924], [0.81, 6.456, 22.325], [8.917, 8.197, 24.343], [6.061, 2.955, 22.332], [8.144, 3.33, 14.507], [9.467, 9.909, 16.245], [2.063, 1.378, 15.155], [0.843, 3.7, 12.185], [4.605, 4.519, 13.04], [3.117, 8.097, 16.857], [1.343, 6.289, 12.605], [3.507, 7.859, 15.03], [1.959, 6.44, 18.702], [6.199, 6.157, 16.33], [8.485, 0.939, 16.722], [7.123, 2.835, 18.661], [-0.755, 2.811, 18.639], [5.526, 7.281, 10.586], [7.107, 10.017, 18.75], [8.349, 8.483, 16.789], [5.519, 1.051, 11.955], [7.123, 5.653, 14.031], [5.878, 10.587, 16.036], [6.707, 3.358, 12.115]]}, "run_times": ["melt and quench of 2 cells with the learned potential PET-MAD, 64 runs (164 atoms): 2,436 to 5,922 s each on 4 vCPUs (AMD EPYC, Intel Xeon).", "r²SCAN relaxation, 127 runs (164 atoms): 134 to 1,048 s each on 16 vCPUs (AMD EPYC, Intel Xeon).", "HSE06 single point, 4 runs (164 atoms): 400 to 877 s each on 16 vCPUs (AMD EPYC, Intel Xeon)."]}